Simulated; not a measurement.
{"formula": "Gd2Cu2Cd", "space_group": "P4/mbm", "property": "orbital make-up of the electronic states", "method": {"name": "r²SCAN, with Löwdin's projections of the states", "program": "our DFT code", "known_error": "In our tests on 61 crystals, our DFT code and VASP agreed within 0.05 eV on a centre and 1 point on a share nine times in ten, but another choice of orbitals often changes a share by 10 to 60% of itself, and typically moves a centre by 0.1 eV, or by 0.3 for an early metal's d and 0.7 for a metal's p."}, "notes": ["Our DFT code projects the states on free atoms' orbitals, made orthogonal by Löwdin's method, and our own script averages over energy, so counts and shares are approximate.", "A shell's centre is the mean energy of the middle 80% of its filled states, over all its element's atoms, and its marks are the means around their 10% and 90% points. Its count includes its share of the bonds, so a formally empty shell has one too.", "In our tests against measurement (in arXiv:1505.05245 and arXiv:2007.11150), r²SCAN put the d states of Zn and Cd 1.6 to 3.2 eV too high.", "r²SCAN puts Gd's filled 4f states about 3 eV too high, and its empty ones too low.", "Energies are from the Fermi level, and states are counted down to −12 eV, or −17 for Gd 5d and Cd 4d. A shell may have gaps between its marks, so its centre is a mean and needn't be a level. Weight in a distant band can pull a mark far out, and the centre too.", "Densities of states are of both spins, and are converged to about 5%, except beside narrow peaks and in dips. Those at the Fermi level are averaged over about 0.1 eV, so beside a steep edge they take in its tail.", "The rest of the states lies in shells that aren't named, such as most elements' outer s, or in no orbital, as between the atoms. Most metals' empty p shells aren't projected on, so their neighbours' counts and shares take in part of that weight.", "The d shell of Gd is wide enough to take in part of the neighbours' states, so its weight in the filled states and at the Fermi level can be too high.", "These states are calculated without spin–orbit coupling, which would split Gd 4f.", "The remaining notes are on the crystal's structure and ground state.", "r²SCAN can choose the wrong magnetic order in a metal."], "structure": {"cell": {"a": 7.525, "c": 3.798}, "sites": [["Gd", "4g", 0.1742, 0.6742, 0], ["Cu", "4h", 0.3807, 0.8807, 0.5], ["Cd", "2b", 0, 0, 0.5]], "relaxed_in": "r²SCAN", "starting_structure": "a calculated one from the Open Quantum Materials Database"}, "values": {"filled_shells": {"Gd 5d": {"electrons_per_atom": 2.5, "centre_eV": -1.98, "lower_mark_eV": -4.5, "upper_mark_eV": -0.2}, "Gd 4f": {"electrons_per_atom": 7.0, "centre_eV": -5.46, "lower_mark_eV": -5.5, "upper_mark_eV": -5.4}, "Cu 3d": {"electrons_per_atom": 9.7, "centre_eV": -3.3, "lower_mark_eV": -3.8, "upper_mark_eV": -2.8}, "Cd 4d": {"electrons_per_atom": 9.9, "centre_eV": -8.79, "lower_mark_eV": -8.9, "upper_mark_eV": -8.7}}, "states_at_the_fermi_level_per_eV_per_atom": 0.73, "mean_states_per_eV_per_atom_in_ranges_from_the_fermi_level": {"−1.5 to 0 eV": 0.54, "−0.3 to 0 eV": 0.79, "0 to 0.3 eV": 0.63, "0 to 1.5 eV": 0.76}, "shares_at_the_fermi_level_percent": {"Gd 5d": 62, "Cu 3d": 5, "Gd 4f": 3, "the rest": 31}, "states_at_the_fermi_level_per_eV_per_atom_of_its_element": {"Gd 5d": 1.13, "Gd 4f": 0.05, "Cu 3d": 0.088, "Cd 4d": 0.011}}, "ground_state": {"method": "r²SCAN", "program": "our DFT code", "energy_above_hull_meV_per_atom": 11, "magnetic_order": "ferromagnetic"}, "notes_on_the_results": {"notes": ["Within 1.5 eV of the Fermi level the density of states, per eV and atom and averaged over about 0.1 eV, is highest (1.38) at the upper end of that range. Within 1.5 eV of the Fermi level it is lowest (0.31) at −1.45 eV.", "The remaining notes are on the crystal's structure and ground state.", "The crystal lies 11 meV per atom above another structure of this formula, one built by analogy with a form of Nd₂Cu₂Cd, in space group Cmmm."]}, "run_times": {"this_property": ["Our DFT code, r²SCAN single point with density of states, 2 runs (10 atoms, 1,377-point k-mesh for the density of states, spin-polarised): 75 s (225 k-points) and 1.9 min (686 k-points) on 16 vCPUs (AMD EPYC)."]}}